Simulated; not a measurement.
{"formula": "HfFeSi", "space_group": "Pnma", "property": "relaxed structure and formation energy", "method": {"name": "r²SCAN", "program": "dft", "known_error": "On magnetic metals in our tests, it missed measured formation enthalpies by 0.08 eV per atom and volumes by 2% on average. Its competing phases and elements may have used one too. Put on one zero, their energies agreed within 0.13 meV per atom in nine of ten, but about one magnetic run in fifty ended in another state."}, "notes": ["A learned potential took the relaxation's first steps, and DFT finished it. No distortion of lower symmetry was looked for, except any that an order of spins or orbitals brings, so the crystal may be unstable against one.", "The values with spin–orbit coupling rest on a further run, with no atom moved and the spins started along c. All the others leave it out.", "The hull is built from a list of measured and predicted phases of these elements, in the same method. Most of those were relaxed by a learned potential and then loosely by DFT, which in a few left the potential's cell as it was.", "In our tests the cohesive energies of 22 transition metals missed by 0.4 eV per atom on average, and a compound carries its elements' errors in proportion.", "The states at the Fermi level are averaged over about 0.1 eV.", "The formation energy is relative to hcp Hf, ferromagnetic bcc Fe and diamond Si.", "r²SCAN puts the magnetic metals Cr, Fe and Co too low in energy beside many of their compounds, so one that has been made can seem unstable, most of all where that element is among its competing phases. In our tests, the formation energies of CoSb, Co₂P, Zr₂Co, HfCo₂, FeGe, FeSi and Cr₃Si lay about 0.1 to 0.2 eV per atom above measured ones, but those of Pt's alloys with Cr or Fe (CrPt₃, FePt, FePt₃ and Fe₃Pt) lay about as far below.", "r²SCAN can give a metal moments that are too large, or that the real one lacks, and can choose the wrong order."], "structure": {"cell": {"a": 6.523, "b": 3.618, "c": 7.575}, "sites": [["Hf", "4c", -0.0339, 0.25, 0.1757], ["Fe", "4c", 0.3687, 0.25, 0.9398], ["Si", "4c", 0.236, 0.25, 0.6265]], "relaxed_in": "r²SCAN", "before_relaxation": {"source": "a calculated one from the Materials Project", "space_group": "Pnma", "cell": {"a": 6.32, "b": 3.971, "c": 6.828}, "sites": [["Hf", "4c", 0.0107, 0.25, 0.199], ["Fe", "4c", 0.344, 0.25, 0.9408], ["Si", "4c", 0.2086, 0.25, 0.6076]]}}, "values": {"formation_energy_eV_per_atom": -0.685, "energy_above_hull_meV_per_atom": 0, "cohesive_energy_eV_per_atom": 5.92, "band_gap_eV": 0.0, "states_at_fermi_level_per_eV_per_atom": 0.21, "unenhanced_sommerfeld_coefficient_mJ_per_K2_per_mol_of_atoms": 0.48, "density_g_per_cm3": 9.75, "volume_Å3_per_atom": 14.9, "magnetic_order": "ferromagnetic", "kind_of_order_is_decided_in_this_method": true, "net_moment_μB_per_formula_unit": 2.0, "formation_energy_with_spin_orbit_eV_per_atom": -0.687, "band_gap_with_spin_orbit_eV": 0.0, "states_at_fermi_level_with_spin_orbit_per_eV_per_atom": 0.21, "dimensions_of_bonding": 3, "is_polar": false, "nearest_neighbours_Å": {"Fe–Si": 2.4, "Hf–Si": 2.68}, "neighbours": {"Hf": "5 Si (2 at 2.68, 2 at 2.69 and 1 at 2.74 Å), 6 Fe at 2.90 to 3.18 Å and 4 Hf (2 at 3.25 and 2 at 3.45 Å)", "Fe": "4 Si (2 at 2.40, 1 at 2.45 and 1 at 2.53 Å), 2 Fe at 2.65 Å and 6 Hf at 2.90 to 3.18 Å", "Si": "4 Fe (2 at 2.40, 1 at 2.45 and 1 at 2.53 Å) and 5 Hf (2 at 2.68, 2 at 2.69 and 1 at 2.74 Å)"}, "shortest_distances_of_other_pairs_Å": {"Si–Si": 3.62}, "lowest_mixture_of_other_formulas": [{"formula": "Hf2FeSi2", "space_group": "C2/m", "share_of_atoms": 0.75, "formation_energy_eV_per_atom": -0.746, "structure_is_from": "Alexandria"}, {"formula": "Fe8Si", "space_group": "C2/m", "share_of_atoms": 0.15, "formation_energy_eV_per_atom": -0.115, "structure_is_from": "our own calculations"}, {"formula": "Hf2Fe3Si", "space_group": "P6_3/mmc", "share_of_atoms": 0.1, "formation_energy_eV_per_atom": -0.483, "structure_is_from": "the Materials Project"}], "energy_above_that_mixture_meV_per_atom": -60}, "notes_on_the_results": {"notes": ["Another structure of this formula, one built by analogy with a form of HfFeGe, in space group P-62m, lies 16 meV per atom above the crystal.", "The relaxed crystal is itself among the listed phases, one from our own calculations.", "It has no gap, as the valence and conduction bands overlap, by at least 0.36 eV.", "With spin–orbit coupling it has no gap, as the valence and conduction bands, of both spins together, overlap by at least 0.24 eV. Without it there is none, as they overlap by at least 0.31 eV. The two overlaps come from different k-points, so a change in them needn't all be the coupling's."]}, "run_times": {"relaxation_and_ground_state": ["r²SCAN single point, 12 runs (12 atoms): from 16 s (240 k-points, light settings) to 88 s (240 k-points, spin-polarised, light settings) on 4 vCPUs (AMD EPYC), summing to 7.9 min.", "r²SCAN single point, 29 runs: from 9 s (12 atoms, 540 k-points) to 71 s (24 atoms, 256 k-points, spin-polarised) on 16 vCPUs, summing to 13 min.", "r²SCAN relaxation, 7 runs: from 15 s (12 atoms, 224 k-points, 6 steps) to 65 s (24 atoms, 120 k-points, spin-polarised, 8 steps) on 16 vCPUs (AMD EPYC), summing to 4.7 min.", "r²SCAN single point, 2 runs (spin-polarised, light settings): 1.8 min (24 atoms, 150 k-points) and 5.0 min (12 atoms, 240 k-points) on 16 vCPUs (AMD EPYC).", "r²SCAN single point with band energies, 5 runs (12 atoms, 500 k-points, spin-polarised): from 18 s (bands at 17 k-points) to 39 s (bands at 360 k-points) on 16 vCPUs (AMD EPYC), summing to 2.5 min.", "r²SCAN single point with density of states (12 atoms, 108 k-points, 864-point k-mesh for the density of states, spin-polarised): 18 s on 16 vCPUs (AMD EPYC).", "r²SCAN+SOC single point with density of states (12 atoms, 108 k-points, 864-point k-mesh for the density of states): 3.3 min on 16 vCPUs (AMD EPYC).", "r²SCAN+SOC single point with band energies (12 atoms, 108 k-points, bands at 23 k-points): 99 s on 16 vCPUs (AMD EPYC).", "Together these used 9.2 vCPU-hours."]}}